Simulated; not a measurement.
{"formula": "Tl2InBr3", "space_group": "R-3c", "property": "relaxed structure and formation energy", "method": {"name": "r²SCAN+rVV10", "program": "our DFT code"}, "notes": ["A learned potential took the relaxation's first steps, and DFT finished it. No distortion of lower symmetry was looked for, except any that an order of spins or orbitals brings, so the crystal may be unstable against one.", "The values with spin–orbit coupling rest on a further run, with no atom moved. All the others leave it out. In our tests on six compounds, our DFT code and VASP differed by 0.01 eV per atom on average in the coupling's effect on the formation energy.", "The hull is built from a list of measured and predicted phases of these elements, in the same method. Most of those were relaxed by a learned potential and then loosely by DFT, which in a few left the potential's cell as it was.", "Without spin–orbit coupling, which lowers free atoms of Tl, Pb, Bi and Po, the cohesive energy is too high.", "The formation energy is relative to hcp Tl, fcc In and solid Br₂.", "Our list of phases has no other structure of this formula, so none was compared.", "Without spin–orbit coupling, the gap in r²SCAN+rVV10 of a halide of Tl or Pb is typically about 10% too narrow.", "With spin–orbit coupling a gap in r²SCAN+rVV10 is usually too narrow, so it needn't be nearer the real one than the gap without."], "structure": {"cell": {"a": 7.712, "c": 24.691}, "sites": [["Tl", "12c", 0, 0, 0.1675], ["In", "6b", 0, 0, 0], ["Br", "18e", 0.3383, 0, 0.25]], "relaxed_in": "r²SCAN+rVV10", "before_relaxation": {"source": "a calculated one from the Alexandria database", "space_group": "R-3c", "cell": {"a": 8.029, "c": 24.518}, "sites": [["Tl", "12c", 0, 0, 0.1668], ["In", "6b", 0, 0, 0], ["Br", "18e", 0.3372, 0, 0.25]]}}, "values": {"formation_energy_eV_per_atom": -0.827, "energy_above_hull_meV_per_atom": 56, "cohesive_energy_eV_per_atom": 2.79, "band_gap_eV": 1.44, "gap_is_direct": false, "least_direct_gap_eV": 1.51, "density_g_per_cm3": 5.98, "volume_Å3_per_atom": 35.33, "magnetic_order": "none", "formation_energy_with_spin_orbit_eV_per_atom": -0.768, "band_gap_with_spin_orbit_eV": 1.3, "least_direct_gap_with_spin_orbit_eV": 1.35, "dimensions_of_bonding": 3, "is_polar": false, "nearest_neighbours_Å": {"In–Br": 3.28, "Tl–Br": 3.29}, "neighbours": {"Tl": "6 Br (3 at 3.29 and 3 at 3.31 Å) [TlBr₆ octahedron, angles 84 to 95°]", "In": "6 Br at 3.28 Å [InBr₆ octahedron, angles 85 to 95°]", "Br": "2 In at 3.28 Å and 4 Tl (2 at 3.29 and 2 at 3.31 Å)"}, "lowest_mixture_of_other_formulas": [{"formula": "TlBr", "space_group": "Pm-3m", "share_of_atoms": 0.667, "formation_energy_eV_per_atom": -0.954, "structure_is_from": "the Materials Project"}, {"formula": "InBr", "space_group": "Cmcm", "share_of_atoms": 0.333, "formation_energy_eV_per_atom": -0.741, "structure_is_from": "the Materials Project"}], "energy_above_that_mixture_meV_per_atom": 56}, "notes_on_the_results": {"notes": ["Through its 6 Br, Tl shares faces with 1 Tl and 1 In, edges with 3 Tl and 3 In, and corners with 9 Tl (Tl–Br–Tl 133 to 135°) and 3 In. Through its 6 Br, In shares faces with 2 Tl, edges with 6 Tl, and corners with 6 Tl and 6 In (In–Br–In 135°).", "The relaxed crystal is itself among the listed phases, one from Alexandria.", "No moments survive from a start with parallel spins.", "The band gap is indirect, from Γ to the zone-boundary point k = (0, 0.5, 1). The least direct gap lies at Γ. Here k is in the reciprocal axes of the conventional cell."], "on_the_method": {"known_error": "On compounds with a large volume per atom in our tests, it missed measured formation enthalpies by 0.06 eV per atom and volumes by 1.7% on average. Its competing phases and elements may have used any of our builds. Put on one zero, their energies agreed within 0.13 meV per atom in nine of ten, but about one magnetic run in fifty ended in another state."}}, "run_times": {"relaxation_and_ground_state": ["The learned potential PET-MAD, first guess at the structure, which DFT may not use (12 atoms): 15 s on 4 vCPUs (AMD EPYC).", "Our DFT code, r²SCAN+rVV10 single point, 2 runs (12 atoms): 5 s (16 k-points) and 12 s (25 k-points, spin-polarised) on 4 vCPUs (Intel Xeon).", "Our DFT code, r²SCAN+rVV10 relaxation (12 atoms, 25 k-points, 6 steps): 16 s on 4 vCPUs (Intel Xeon).", "Our DFT code, r²SCAN+rVV10 relaxation (12 atoms, 108 k-points, 2 steps): 5 s on 16 vCPUs (Intel Xeon).", "Our DFT code, r²SCAN+rVV10 single point with band energies (12 atoms, 25 k-points, bands at 38 k-points): 4 s on 16 vCPUs (AMD EPYC).", "Our DFT code, r²SCAN+rVV10 single point with band energies (12 atoms, 25 k-points, bands at 21 k-points): 12 s on 4 vCPUs (Intel Xeon).", "Our DFT code, r²SCAN+rVV10+SOC single point with band energies, 2 runs (12 atoms, 16 k-points): 9 s (with a search for the band edges over many further k-points) and 19 s (bands at 9 k-points) on 16 vCPUs (Intel Xeon).", "Together these used 14 vCPU-minutes."]}}